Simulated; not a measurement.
{"formula": "CuAuF5", "space_group": "C2/c", "property": "magnetic ground state among collinear orders", "method": {"name": "r²SCAN+rVV10", "program": "dft", "known_error": "On insulators without a U in our tests, it told rightly whether a magnet has a net moment or is an antiferromagnet in 124 of 135, missed measured ordered moments by 0.4 μB on average, and gave an order to 9 of 22 that really have none. Its competing phases and elements may have used any of our builds. Put on one zero, their energies agreed within 0.13 meV per atom in nine of ten, but about one magnetic run in fifty ended in another state."}, "notes": ["The moments are spins alone, and a site's is that within a sphere whose radius is about 0.4 of its atom's shortest bond.", "A label such as F2 counts that element's sites, in the structure's order.", "The values with spin–orbit coupling rest on a further run, with no atom moved and the spins started along c. All the others leave it out.", "Without a U, the gap in r²SCAN+rVV10 of a compound with moments on an open d shell can be several times too narrow."], "caution": "Some of these results are doubtful; see the notes after them.", "values": {"magnetic_order": "antiferromagnetic", "kind_of_order_is_decided_in_this_method": true, "net_moment_μB_per_formula_unit": 0.0, "site_moments_μB": {"Cu": [0.75, -0.75], "F2": [0.05, -0.05]}, "with_spin_orbit": {"sizes_of_spin_moments_μB": {"Cu": 0.74}}, "without_it_on_the_same_k_points": {"sizes_of_spin_moments_μB": {"Cu": 0.75}}, "list_of_orders": [{"order": "the ground state's order (spins opposed in all of the Cu–Cu pairs at 3.43 Å and all at 5.20 Å)", "energy_meV_per_magnetic_atom": -6.4}, {"order": "spins opposed in all of the Cu–Cu pairs at 3.43 Å and half at 5.20 Å", "energy_meV_per_magnetic_atom": -6.0}, {"order": "spins opposed in all of the Cu–Cu pairs at 3.43 Å and none at 5.20 Å", "energy_meV_per_magnetic_atom": -5.6}, {"order": "spins opposed in half of the Cu–Cu pairs at 3.43 Å and none at 5.20 Å", "energy_meV_per_magnetic_atom": -2.6}, {"order": "parallel spins", "energy_meV_per_magnetic_atom": 0}]}, "structure": {"cell": {"a": 6.712, "b": 7.889, "c": 6.887, "beta": 92.76}, "sites": [["Cu", "4a", 0, 0, 0], ["Au", "4e", 0, 0.3803, 0.25], ["F", "4e", 0, 0.9003, 0.25], ["F", "8f", 0.127, 0.1934, 0.3938], ["F", "8f", 0.152, 0.448, 0.8937]], "relaxed_in": "r²SCAN+rVV10", "starting_structure": "a calculated one from the Alexandria database"}, "ground_state": {"method": "r²SCAN+rVV10", "program": "dft", "energy_above_hull_meV_per_atom": 59}, "notes_on_the_results": {"notes": ["By their coarse meshes of k-points, the list's energies can be several meV off.", "In a separate calculation of its elastic constants at 0 K, a strain lowered the structure's energy, so it came out mechanically unstable. These values are for it undistorted.", "Another structure of this formula, a measured one (COD 1510115) in space group P-1, lies 56 meV per atom below the crystal.", "Spins are opposed in all of the Cu–Cu pairs at 3.44 Å. The spins form alternating (011) layers, 2.6 Å apart.", "This is the lowest state found from 15 collinear starts. The list's distances and energies, per Cu, are from rougher runs with fewer k-points, on the structure relaxed from parallel spins. With the two compared states relaxed and with the full k-points, this state lies 7.2 meV per Cu below parallel spins. The list leaves out further states, from −2.5 up."]}}